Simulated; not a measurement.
{"material": "amorphous Si₂Tm₂O₇ on 4H-SiC", "family": "amorphous insulators on GaN and silicon carbide", "design": {"channel": "4H-SiC", "host": "Si", "guest": "Tm", "share": 0.5, "nitrogen": 0}, "what": "one periodic stack of amorphous Si₂Tm₂O₇ and 4H-SiC(0001), with two interfaces", "formula": "Tm18C120H24O75Si138", "method": "Quenched from the melt with the learned potential PET-MAD, and partly relaxed in r²SCAN (our DFT code) with the channel's inner planes held. The barriers use this stack's line-up, HSE06 edges for the channel, and dielectric-dependent PBE0 edges for the vibrating glass. The channel is two mirrored halves, whose backs are capped with hydrogen and face each other across a gap.", "check_against_measurements": {"summary": "Barriers for holes were compared with 18 photoemission values from three groups, mostly of simple oxides on GaN. A change of insulator within one group's values was 0.63 eV off, against 1.03 eV for predicting no change, but among the metal oxides alone it was hardly better than predicting no change. Barriers for electrons failed the same check (1.6 eV off, no better than no change), and oxynitrides, the interface's own dipole and the other properties are unchecked.", "properties": {"barrier for holes": {"bar": "missed, with an error in a change of 0.63 eV, where 0.5 was allowed and predicting no change gives 1.03", "least_change_taken_as_resolved": "0.65 eV"}}, "failed": {"barrier for electrons": "an error in a change of 1.63 eV, against a bar of 0.50 and 1.60 for predicting no change"}}, "known_limit": "Against 12 measured cases on GaN and SiC, ten of this method's conduction edges were within about 0.8 eV, as often high as low. MgO's was about 3 eV too low, and that of an oxide of Al and Ti 1.5 eV too high. So a change in the barrier for electrons between insulators was no better than predicting none. Where our DFT code holds a lanthanide's 4f shell in the core, it uses pslibrary's PAW files with an added f projector. That projector was set by agreement with VASP, so a repeat in VASP isn't wholly independent.", "caveats": ["The learned potential treated Tm as Lu. DFT has Tm with its 4f shell in the core, so the edges leave out any 4f levels.", "By our own rule, a cell is partly crystallised if its cations' strongest Bragg peak is over half a perfect crystal's. Glassy ones have 0.15 to 0.4 of it, and some lie between.", "The hybrid's gaps of these glasses can miss those of real films by about 2 eV either way. Silica's is 9.9 eV against a measured 8.9 (Afanas'ev and Stesmans, 2000), and MgO's barriers on GaN are 2.3 eV for holes and 0.1 for electrons, against a measured 1.2 and 2.8 (Supardan and colleagues, 2019)."], "against_photoemission": "This very pair wasn't compared. In the check's SiO₂ on 4H-SiC, the insulator's conduction edge over the channel's valence edge is 0.13 eV above one group's measured value, and the barrier for holes is 0.88 eV above one group's measured value. This design may miss by another amount.", "quench_ps": 13.8, "partly_crystallised": false, "strongest_bragg_peak_of_the_cations": 0.2, "barriers_ev": {"electrons": 1.316, "holes": 2.845}, "r2scan_gap_at_one_k_point_ev": 2.092, "largest_force_left_ev_angstrom": 0.063, "structure_from_learned_potential": {"lattice_angstrom": [[9.228, 5.328, 0.0], [-9.228, 5.328, 0.0], [0.0, 0.0, 46.096]], "sites_fractional": [["Si", 0.0026, 0.5059, 0.5946], ["Si", 0.1681, 0.8332, 0.5943], ["Si", 0.9986, 0.0071, 0.5925], ["Si", 0.1689, 0.3401, 0.5957], ["Si", 0.3381, 0.6707, 0.5937], ["Si", 0.3304, 0.1675, 0.5962], ["Si", 0.4978, 0.5052, 0.595], ["Si", 0.6659, 0.8383, 0.5924], ["Si", 0.498, 0.0007, 0.5951], ["Si", 0.6629, 0.3357, 0.5971], ["Si", 0.8333, 0.6732, 0.5952], ["Si", 0.8323, 0.1743, 0.591], ["C", 0.1679, 0.6692, 0.5805], ["C", 0.3315, 0.0013, 0.5815], ["C", 0.1663, 0.1711, 0.5815], ["C", 0.3333, 0.5024, 0.5801], ["C", 0.5013, 0.8379, 0.5798], ["C", 0.4983, 0.336, 0.5824], ["C", 0.6668, 0.6706, 0.5809], ["C", 0.8331, 0.0055, 0.5791], ["C", 0.6635, 0.171, 0.5811], ["C", 0.8324, 0.5032, 0.5826], ["C", 0.0019, 0.8388, 0.5818], ["C", 0.0015, 0.3395, 0.581], ["Si", 0.1668, 0.667, 0.5397], ["Si", 0.3329, 0.0, 0.5402], ["Si", 0.1672, 0.1678, 0.5401], ["Si", 0.3334, 0.5, 0.5398], ["Si", 0.5, 0.834, 0.5394], ["Si", 0.4997, 0.3336, 0.5408], ["Si", 0.6662, 0.6667, 0.5399], ["Si", 0.8332, 0.0007, 0.5388], ["Si", 0.6654, 0.1676, 0.5399], ["Si", 0.8326, 0.5001, 0.5406], ["Si", 0.0006, 0.8342, 0.54], ["Si", 0.0009, 0.3351, 0.5397], ["C", 0.1667, 0.5, 0.5263], ["C", 0.3333, 0.8333, 0.5263], ["C", 0.1667, 1.0, 0.5263], ["C", 0.3333, 0.3333, 0.5263], ["C", 0.5, 0.6667, 0.5263], ["C", 0.5, 0.1667, 0.5263], ["C", 0.6667, 0.5, 0.5263], ["C", 0.8333, 0.8333, 0.5263], ["C", 0.6667, 1.0, 0.5263], ["C", 0.8333, 0.3333, 0.5263], ["C", 0.0, 0.6667, 0.5263], ["C", 0.0, 0.1667, 0.5263], ["Si", 0.1667, 0.5, 0.4853], ["Si", 0.3333, 0.8333, 0.4853], ["Si", 0.1667, 1.0, 0.4853], ["Si", 0.3333, 0.3333, 0.4853], ["Si", 0.5, 0.6667, 0.4853], ["Si", 0.5, 0.1667, 0.4853], ["Si", 0.6667, 0.5, 0.4853], ["Si", 0.8333, 0.8333, 0.4853], ["Si", 0.6667, 1.0, 0.4853], ["Si", 0.8333, 0.3333, 0.4853], ["Si", 0.0, 0.6667, 0.4853], ["Si", 0.0, 0.1667, 0.4853], ["C", 0.1667, 0.6667, 0.4716], ["C", 0.3333, 0.0, 0.4716], ["C", 0.1667, 0.1667, 0.4716], ["C", 0.3333, 0.5, 0.4716], ["C", 0.5, 0.8333, 0.4716], ["C", 0.5, 0.3333, 0.4716], ["C", 0.6667, 0.6667, 0.4716], ["C", 0.8333, 0.0, 0.4716], ["C", 0.6667, 0.1667, 0.4716], ["C", 0.8333, 0.5, 0.4716], ["C", 0.0, 0.8333, 0.4716], ["C", 0.0, 0.3333, 0.4716], ["Si", 0.1667, 0.6667, 0.4306], ["Si", 0.3333, 0.0, 0.4306], ["Si", 0.1667, 0.1667, 0.4306], ["Si", 0.3333, 0.5, 0.4306], ["Si", 0.5, 0.8333, 0.4306], ["Si", 0.5, 0.3333, 0.4306], ["Si", 0.6667, 0.6667, 0.4306], ["Si", 0.8333, 0.0, 0.4306], ["Si", 0.6667, 0.1667, 0.4306], ["Si", 0.8333, 0.5, 0.4306], ["Si", 0.0, 0.8333, 0.4306], ["Si", 0.0, 0.3333, 0.4306], ["C", 1.0, 0.5, 0.4171], ["C", 0.1667, 0.8333, 0.4171], ["C", 0.0, 0.0, 0.4171], ["C", 0.1667, 0.3333, 0.4171], ["C", 0.3333, 0.6667, 0.4171], ["C", 0.3333, 0.1667, 0.4171], ["C", 0.5, 0.5, 0.4171], ["C", 0.6667, 0.8333, 0.4171], ["C", 0.5, 1.0, 0.4171], ["C", 0.6667, 0.3333, 0.4171], ["C", 0.8333, 0.6667, 0.4171], ["C", 0.8333, 0.1667, 0.4171], ["Si", 1.0, 0.5, 0.376], ["Si", 0.1667, 0.8333, 0.376], ["Si", 0.0, 0.0, 0.376], ["Si", 0.1667, 0.3333, 0.376], ["Si", 0.3333, 0.6667, 0.376], ["Si", 0.3333, 0.1667, 0.376], ["Si", 0.5, 0.5, 0.376], ["Si", 0.6667, 0.8333, 0.376], ["Si", 0.5, 1.0, 0.376], ["Si", 0.6667, 0.3333, 0.376], ["Si", 0.8333, 0.6667, 0.376], ["Si", 0.8333, 0.1667, 0.376], ["C", 0.1667, 0.6667, 0.3623], ["C", 0.3333, 0.0, 0.3623], ["C", 0.1667, 0.1667, 0.3623], ["C", 0.3333, 0.5, 0.3623], ["C", 0.5, 0.8333, 0.3623], ["C", 0.5, 0.3333, 0.3623], ["C", 0.6667, 0.6667, 0.3623], ["C", 0.8333, 0.0, 0.3623], ["C", 0.6667, 0.1667, 0.3623], ["C", 0.8333, 0.5, 0.3623], ["C", 0.0, 0.8333, 0.3623], ["C", 0.0, 0.3333, 0.3623], ["H", 0.1667, 0.6667, 0.3391], ["H", 0.3333, 0.0, 0.3391], ["H", 0.1667, 0.1667, 0.3391], ["H", 0.3333, 0.5, 0.3391], ["H", 0.5, 0.8333, 0.3391], ["H", 0.5, 0.3333, 0.3391], ["H", 0.6667, 0.6667, 0.3391], ["H", 0.8333, 0.0, 0.3391], ["H", 0.6667, 0.1667, 0.3391], ["H", 0.8333, 0.5, 0.3391], ["H", 0.0, 0.8333, 0.3391], ["H", 0.0, 0.3333, 0.3391], ["Si", 0.0013, 0.5009, 0.0021], ["Si", 0.1663, 0.8349, 0.999], ["Si", 0.998, 0.9983, 0.9999], ["Si", 0.1664, 0.3304, 0.9999], ["Si", 0.3282, 0.6604, 0.9978], ["Si", 0.3377, 0.1701, 0.0002], ["Si", 0.5031, 0.5034, 0.9999], ["Si", 0.6641, 0.8366, 0.9983], ["Si", 0.4953, 0.9961, 0.9971], ["Si", 0.666, 0.3347, 0.0017], ["Si", 0.833, 0.669, 0.9984], ["Si", 0.8316, 0.1673, 0.0014], ["C", 0.1669, 0.668, 0.013], ["C", 0.3338, 0.0005, 0.0128], ["C", 0.1671, 0.1644, 0.0134], ["C", 0.3327, 0.499, 0.0132], ["C", 0.4954, 0.8308, 0.0119], ["C", 0.5016, 0.3356, 0.0141], ["C", 0.6682, 0.6718, 0.013], ["C", 0.8318, 0.0009, 0.0131], ["C", 0.6622, 0.1638, 0.0133], ["C", 0.8335, 0.5018, 0.0138], ["C", 0.9999, 0.833, 0.0134], ["C", 0.9996, 0.3325, 0.0143], ["Si", 0.1671, 0.6673, 0.0544], ["Si", 0.3336, 0.9999, 0.0541], ["Si", 0.1668, 0.166, 0.0545], ["Si", 0.3335, 0.5004, 0.0542], ["Si", 0.4989, 0.8325, 0.0537], ["Si", 0.5002, 0.3337, 0.0549], ["Si", 0.6671, 0.6682, 0.0541], ["Si", 0.8329, 0.9998, 0.0545], ["Si", 0.6651, 0.1654, 0.0546], ["Si", 0.8333, 0.5008, 0.0548], ["Si", 0.0001, 0.8332, 0.0543], ["Si", 0.0, 0.333, 0.0551], ["C", 0.1667, 0.5, 0.0682], ["C", 0.3333, 0.8333, 0.0682], ["C", 0.1667, 1.0, 0.0682], ["C", 0.3333, 0.3333, 0.0682], ["C", 0.5, 0.6667, 0.0682], ["C", 0.5, 0.1667, 0.0682], ["C", 0.6667, 0.5, 0.0682], ["C", 0.8333, 0.8333, 0.0682], ["C", 0.6667, 1.0, 0.0682], ["C", 0.8333, 0.3333, 0.0682], ["C", 0.0, 0.6667, 0.0682], ["C", 0.0, 0.1667, 0.0682], ["Si", 0.1667, 0.5, 0.1092], ["Si", 0.3333, 0.8333, 0.1092], ["Si", 0.1667, 1.0, 0.1092], ["Si", 0.3333, 0.3333, 0.1092], ["Si", 0.5, 0.6667, 0.1092], ["Si", 0.5, 0.1667, 0.1092], ["Si", 0.6667, 0.5, 0.1092], ["Si", 0.8333, 0.8333, 0.1092], ["Si", 0.6667, 1.0, 0.1092], ["Si", 0.8333, 0.3333, 0.1092], ["Si", 0.0, 0.6667, 0.1092], ["Si", 0.0, 0.1667, 0.1092], ["C", 0.1667, 0.6667, 0.1229], ["C", 0.3333, 0.0, 0.1229], ["C", 0.1667, 0.1667, 0.1229], ["C", 0.3333, 0.5, 0.1229], ["C", 0.5, 0.8333, 0.1229], ["C", 0.5, 0.3333, 0.1229], ["C", 0.6667, 0.6667, 0.1229], ["C", 0.8333, 0.0, 0.1229], ["C", 0.6667, 0.1667, 0.1229], ["C", 0.8333, 0.5, 0.1229], ["C", 0.0, 0.8333, 0.1229], ["C", 0.0, 0.3333, 0.1229], ["Si", 0.1667, 0.6667, 0.1639], ["Si", 0.3333, 0.0, 0.1639], ["Si", 0.1667, 0.1667, 0.1639], ["Si", 0.3333, 0.5, 0.1639], ["Si", 0.5, 0.8333, 0.1639], ["Si", 0.5, 0.3333, 0.1639], ["Si", 0.6667, 0.6667, 0.1639], ["Si", 0.8333, 0.0, 0.1639], ["Si", 0.6667, 0.1667, 0.1639], ["Si", 0.8333, 0.5, 0.1639], ["Si", 0.0, 0.8333, 0.1639], ["Si", 0.0, 0.3333, 0.1639], ["C", 1.0, 0.5, 0.1774], ["C", 0.1667, 0.8333, 0.1774], ["C", 0.0, 0.0, 0.1774], ["C", 0.1667, 0.3333, 0.1774], ["C", 0.3333, 0.6667, 0.1774], ["C", 0.3333, 0.1667, 0.1774], ["C", 0.5, 0.5, 0.1774], ["C", 0.6667, 0.8333, 0.1774], ["C", 0.5, 1.0, 0.1774], ["C", 0.6667, 0.3333, 0.1774], ["C", 0.8333, 0.6667, 0.1774], ["C", 0.8333, 0.1667, 0.1774], ["Si", 1.0, 0.5, 0.2185], ["Si", 0.1667, 0.8333, 0.2185], ["Si", 0.0, 0.0, 0.2185], ["Si", 0.1667, 0.3333, 0.2185], ["Si", 0.3333, 0.6667, 0.2185], ["Si", 0.3333, 0.1667, 0.2185], ["Si", 0.5, 0.5, 0.2185], ["Si", 0.6667, 0.8333, 0.2185], ["Si", 0.5, 1.0, 0.2185], ["Si", 0.6667, 0.3333, 0.2185], ["Si", 0.8333, 0.6667, 0.2185], ["Si", 0.8333, 0.1667, 0.2185], ["C", 0.1667, 0.6667, 0.2322], ["C", 0.3333, 0.0, 0.2322], ["C", 0.1667, 0.1667, 0.2322], ["C", 0.3333, 0.5, 0.2322], ["C", 0.5, 0.8333, 0.2322], ["C", 0.5, 0.3333, 0.2322], ["C", 0.6667, 0.6667, 0.2322], ["C", 0.8333, 0.0, 0.2322], ["C", 0.6667, 0.1667, 0.2322], ["C", 0.8333, 0.5, 0.2322], ["C", 0.0, 0.8333, 0.2322], ["C", 0.0, 0.3333, 0.2322], ["H", 0.1667, 0.6667, 0.2554], ["H", 0.3333, 0.0, 0.2554], ["H", 0.1667, 0.1667, 0.2554], ["H", 0.3333, 0.5, 0.2554], ["H", 0.5, 0.8333, 0.2554], ["H", 0.5, 0.3333, 0.2554], ["H", 0.6667, 0.6667, 0.2554], ["H", 0.8333, 0.0, 0.2554], ["H", 0.6667, 0.1667, 0.2554], ["H", 0.8333, 0.5, 0.2554], ["H", 0.0, 0.8333, 0.2554], ["H", 0.0, 0.3333, 0.2554], ["Tm", 0.0268, 0.1208, 0.8841], ["Tm", 0.9746, 0.9506, 0.8167], ["O", 0.6593, 0.3321, 0.633], ["O", 0.063, 0.0277, 0.6954], ["Tm", 0.1714, 0.0262, 0.9392], ["O", 0.233, 0.6708, 0.6734], ["O", 0.8049, 0.99, 0.7874], ["O", 0.7388, 0.5009, 0.7863], ["Si", 0.8359, 0.3434, 0.9554], ["Tm", 0.0225, 0.887, 0.6617], ["Tm", 0.1885, 0.4507, 0.9296], ["O", 0.8058, 0.3962, 0.8685], ["O", 0.5928, 0.7549, 0.7583], ["Si", 0.3144, 0.1989, 0.818], ["Si", 0.3601, 0.3808, 0.7135], ["O", 0.9893, 0.9885, 0.9644], ["O", 0.4473, 0.2899, 0.794], ["O", 0.6671, 0.6971, 0.8946], ["Tm", 0.3064, 0.5053, 0.6605], ["O", 0.9443, 0.4255, 0.697], ["O", 0.9983, 0.6768, 0.6741], ["O", 0.6709, 0.8598, 0.9626], ["O", 0.1951, 0.517, 0.8341], ["O", 0.8407, 0.0337, 0.91], ["Si", 0.8435, 0.1368, 0.8092], ["O", 0.0748, 0.9682, 0.858], ["O", 0.9171, 0.0955, 0.8368], ["O", 0.4025, 0.5248, 0.9165], ["O", 0.22, 0.2104, 0.9128], ["O", 0.4909, 0.9863, 0.9611], ["O", 0.6872, 0.3385, 0.9652], ["O", 0.8799, 0.8341, 0.7606], ["Si", 0.4981, 0.6617, 0.8954], ["O", 0.3265, 0.2082, 0.7168], ["O", 0.777, 0.962, 0.7275], ["O", 0.8076, 0.0438, 0.674], ["O", 0.4936, 0.9957, 0.6298], ["O", 0.5135, 0.5014, 0.9654], ["O", 0.9875, 0.4793, 0.9658], ["Si", 0.9015, 0.5479, 0.6992], ["O", 0.9233, 0.6513, 0.7267], ["Tm", 0.7817, 0.2777, 0.6674], ["Si", 0.8891, 0.6141, 0.8034], ["Si", 0.5818, 0.447, 0.8027], ["O", 0.5581, 0.8104, 0.6879], ["O", 0.3197, 0.1558, 0.631], ["O", 0.6131, 0.1525, 0.8926], ["Tm", 0.751, 0.5884, 0.8674], ["O", 0.5275, 0.5608, 0.7962], ["O", 0.2854, 0.3187, 0.8369], ["O", 0.0169, 0.713, 0.779], ["Tm", 0.4431, 0.3565, 0.9322], ["O", 0.6985, 0.1366, 0.8177], ["O", 0.687, 0.8676, 0.6281], ["Si", 0.0828, 0.8673, 0.8839], ["O", 0.2332, 0.4036, 0.7023], ["O", 0.4234, 0.5835, 0.864], ["O", 0.5785, 0.1282, 0.682], ["Si", 0.2685, 0.4433, 0.8537], ["O", 0.9929, 0.902, 0.9083], ["Si", 0.8231, 0.0171, 0.6401], ["Tm", 0.299, 0.7963, 0.9313], ["O", 0.3765, 0.1226, 0.8389], ["O", 0.2325, 0.9165, 0.9014], ["O", 0.987, 0.6971, 0.8748], ["O", 0.846, 0.3442, 0.9206], ["O", 0.4524, 0.4791, 0.741], ["O", 0.8385, 0.6912, 0.6302], ["Tm", 0.8081, 0.8172, 0.9358], ["O", 0.8336, 0.6752, 0.9634], ["O", 0.495, 0.8073, 0.906], ["O", 0.1757, 0.8443, 0.9633], ["O", 0.3526, 0.1808, 0.9645], ["O", 0.4994, 0.5204, 0.6303], ["Tm", 0.109, 0.4924, 0.7927], ["O", 0.7383, 0.4639, 0.6856], ["O", 0.8232, 0.1881, 0.9648], ["O", 0.9698, 0.0108, 0.6296], ["Si", 0.7281, 0.895, 0.6952], ["O", 0.2753, 0.9868, 0.6851], ["Tm", 0.6688, 0.5896, 0.6622], ["O", 0.9625, 0.2768, 0.792], ["Si", 0.1115, 0.6599, 0.6518], ["O", 0.0153, 0.5176, 0.6311], ["O", 0.1441, 0.9206, 0.738], ["O", 0.3039, 0.6442, 0.9624], ["Si", 0.4607, 0.5916, 0.7667], ["O", 0.1377, 0.3689, 0.879], ["Si", 0.7179, 0.3232, 0.8986], ["Tm", 0.6558, 0.0125, 0.9279], ["O", 0.8326, 0.1655, 0.6276], ["O", 0.1717, 0.0933, 0.8001], ["Si", 0.2008, 0.0377, 0.7111], ["O", 0.6339, 0.4115, 0.9043], ["O", 0.7968, 0.7974, 0.6828], ["O", 0.1621, 0.6095, 0.9064], ["O", 0.4639, 0.4249, 0.6835], ["Si", 0.9937, 0.7839, 0.7495], ["Tm", 0.4308, 0.8958, 0.6702], ["Tm", 0.4493, 0.2153, 0.6683], ["O", 0.1719, 0.3506, 0.6304], ["Si", 0.7573, 0.8853, 0.7587], ["O", 0.1555, 0.8086, 0.6312], ["Tm", 0.5925, 0.2032, 0.845], ["Tm", 0.0461, 0.5296, 0.8669], ["O", 0.3079, 0.5797, 0.7715], ["O", 0.9692, 0.5422, 0.8201], ["O", 0.8513, 0.7139, 0.8243], ["O", 0.1598, 0.3222, 0.9652], ["O", 0.6153, 0.4285, 0.8365], ["O", 0.3471, 0.678, 0.6282]]}, "structure_after_r2scan": {"lattice_angstrom": [[9.228, 5.328, 0.0], [-9.228, 5.328, 0.0], [0.0, 0.0, 46.096]], "sites_fractional": [["Si", 0.0022, 0.503, 0.5945], ["Si", 0.1685, 0.8305, 0.5943], ["Si", 0.9989, 0.0051, 0.5923], ["Si", 0.1681, 0.3377, 0.5957], ["Si", 0.339, 0.6702, 0.5942], ["Si", 0.3276, 0.1639, 0.596], ["Si", 0.498, 0.5034, 0.5953], ["Si", 0.6654, 0.8367, 0.5925], ["Si", 0.4972, 0.0007, 0.5951], ["Si", 0.663, 0.3339, 0.5972], ["Si", 0.8343, 0.6713, 0.595], ["Si", 0.8325, 0.1719, 0.5913], ["C", 0.1681, 0.6668, 0.5806], ["C", 0.3308, 0.9993, 0.5812], ["C", 0.1655, 0.1696, 0.5812], ["C", 0.3334, 0.5016, 0.5806], ["C", 0.5011, 0.8374, 0.5801], ["C", 0.4976, 0.3338, 0.5827], ["C", 0.6671, 0.6693, 0.5811], ["C", 0.833, 0.0036, 0.5793], ["C", 0.6644, 0.1697, 0.5813], ["C", 0.8326, 0.5013, 0.5826], ["C", 0.0027, 0.8373, 0.5818], ["C", 0.0008, 0.3371, 0.5809], ["Si", 0.1671, 0.6665, 0.5398], ["Si", 0.3326, 0.9995, 0.5402], ["Si", 0.167, 0.1676, 0.54], ["Si", 0.3334, 0.4999, 0.54], ["Si", 0.5, 0.8339, 0.5396], ["Si", 0.4995, 0.3332, 0.5409], ["Si", 0.6662, 0.6665, 0.54], ["Si", 0.8332, 0.0005, 0.5388], ["Si", 0.6656, 0.1674, 0.54], ["Si", 0.8325, 0.4995, 0.5406], ["Si", 0.001, 0.8342, 0.54], ["Si", 0.0007, 0.3346, 0.5398], ["C", 0.1667, 0.5, 0.5263], ["C", 0.3333, 0.8333, 0.5263], ["C", 0.1667, 1.0, 0.5263], ["C", 0.3333, 0.3333, 0.5263], ["C", 0.5, 0.6667, 0.5263], ["C", 0.5, 0.1667, 0.5263], ["C", 0.6667, 0.5, 0.5263], ["C", 0.8333, 0.8333, 0.5263], ["C", 0.6667, 1.0, 0.5263], ["C", 0.8333, 0.3333, 0.5263], ["C", 0.0, 0.6667, 0.5263], ["C", 0.0, 0.1667, 0.5263], ["Si", 0.1667, 0.5, 0.4853], ["Si", 0.3333, 0.8333, 0.4853], ["Si", 0.1667, 1.0, 0.4853], ["Si", 0.3333, 0.3333, 0.4853], ["Si", 0.5, 0.6667, 0.4853], ["Si", 0.5, 0.1667, 0.4853], ["Si", 0.6667, 0.5, 0.4853], ["Si", 0.8333, 0.8333, 0.4853], ["Si", 0.6667, 1.0, 0.4853], ["Si", 0.8333, 0.3333, 0.4853], ["Si", 0.0, 0.6667, 0.4853], ["Si", 0.0, 0.1667, 0.4853], ["C", 0.1667, 0.6667, 0.4716], ["C", 0.3333, 0.0, 0.4716], ["C", 0.1667, 0.1667, 0.4716], ["C", 0.3333, 0.5, 0.4716], ["C", 0.5, 0.8333, 0.4716], ["C", 0.5, 0.3333, 0.4716], ["C", 0.6667, 0.6667, 0.4716], ["C", 0.8333, 0.0, 0.4716], ["C", 0.6667, 0.1667, 0.4716], ["C", 0.8333, 0.5, 0.4716], ["C", 0.0, 0.8333, 0.4716], ["C", 0.0, 0.3333, 0.4716], ["Si", 0.1667, 0.6667, 0.4306], ["Si", 0.3333, 0.0, 0.4306], ["Si", 0.1667, 0.1667, 0.4306], ["Si", 0.3333, 0.5, 0.4306], ["Si", 0.5, 0.8333, 0.4306], ["Si", 0.5, 0.3333, 0.4306], ["Si", 0.6667, 0.6667, 0.4306], ["Si", 0.8333, 0.0, 0.4306], ["Si", 0.6667, 0.1667, 0.4306], ["Si", 0.8333, 0.5, 0.4306], ["Si", 0.0, 0.8333, 0.4306], ["Si", 0.0, 0.3333, 0.4306], ["C", 1.0, 0.5, 0.4171], ["C", 0.1667, 0.8333, 0.4171], ["C", 0.0, 0.0, 0.4171], ["C", 0.1667, 0.3333, 0.4171], ["C", 0.3333, 0.6667, 0.4171], ["C", 0.3333, 0.1667, 0.4171], ["C", 0.5, 0.5, 0.4171], ["C", 0.6667, 0.8333, 0.4171], ["C", 0.5, 1.0, 0.4171], ["C", 0.6667, 0.3333, 0.4171], ["C", 0.8333, 0.6667, 0.4171], ["C", 0.8333, 0.1667, 0.4171], ["Si", 1.0, 0.5, 0.376], ["Si", 0.1667, 0.8333, 0.376], ["Si", 0.0, 0.0, 0.376], ["Si", 0.1667, 0.3333, 0.376], ["Si", 0.3333, 0.6667, 0.376], ["Si", 0.3333, 0.1667, 0.376], ["Si", 0.5, 0.5, 0.376], ["Si", 0.6667, 0.8333, 0.376], ["Si", 0.5, 1.0, 0.376], ["Si", 0.6667, 0.3333, 0.376], ["Si", 0.8333, 0.6667, 0.376], ["Si", 0.8333, 0.1667, 0.376], ["C", 0.1667, 0.6667, 0.3623], ["C", 0.3333, 0.0, 0.3623], ["C", 0.1667, 0.1667, 0.3623], ["C", 0.3333, 0.5, 0.3623], ["C", 0.5, 0.8333, 0.3623], ["C", 0.5, 0.3333, 0.3623], ["C", 0.6667, 0.6667, 0.3623], ["C", 0.8333, 0.0, 0.3623], ["C", 0.6667, 0.1667, 0.3623], ["C", 0.8333, 0.5, 0.3623], ["C", 0.0, 0.8333, 0.3623], ["C", 0.0, 0.3333, 0.3623], ["H", 0.1667, 0.6667, 0.3391], ["H", 0.3333, 0.0, 0.3391], ["H", 0.1667, 0.1667, 0.3391], ["H", 0.3333, 0.5, 0.3391], ["H", 0.5, 0.8333, 0.3391], ["H", 0.5, 0.3333, 0.3391], ["H", 0.6667, 0.6667, 0.3391], ["H", 0.8333, 0.0, 0.3391], ["H", 0.6667, 0.1667, 0.3391], ["H", 0.8333, 0.5, 0.3391], ["H", 0.0, 0.8333, 0.3391], ["H", 0.0, 0.3333, 0.3391], ["Si", 0.0007, 0.4983, 0.0024], ["Si", 0.1673, 0.831, 0.9992], ["Si", 0.9995, 0.9955, 0.9998], ["Si", 0.1652, 0.3277, 0.0003], ["Si", 0.3289, 0.6559, 0.9982], ["Si", 0.3381, 0.1672, 0.0007], ["Si", 0.5022, 0.4993, 0.0003], ["Si", 0.6653, 0.8335, 0.9984], ["Si", 0.496, 0.9928, 0.9971], ["Si", 0.6664, 0.3318, 0.0017], ["Si", 0.8331, 0.6654, 0.9988], ["Si", 0.8322, 0.1648, 0.0019], ["C", 0.1673, 0.6648, 0.0132], ["C", 0.3344, 0.9977, 0.0129], ["C", 0.1673, 0.1622, 0.0135], ["C", 0.3327, 0.4954, 0.0136], ["C", 0.4964, 0.8279, 0.0118], ["C", 0.5021, 0.3327, 0.0143], ["C", 0.6678, 0.6686, 0.0131], ["C", 0.8332, 0.9987, 0.013], ["C", 0.6624, 0.1613, 0.0133], ["C", 0.8329, 0.499, 0.0141], ["C", 0.0007, 0.8302, 0.0134], ["C", 0.9994, 0.3306, 0.0147], ["Si", 0.1671, 0.6667, 0.0544], ["Si", 0.3337, 0.9993, 0.0541], ["Si", 0.1668, 0.1655, 0.0544], ["Si", 0.3334, 0.4996, 0.0543], ["Si", 0.499, 0.8319, 0.0536], ["Si", 0.5004, 0.3332, 0.055], ["Si", 0.6669, 0.6676, 0.0541], ["Si", 0.8333, 0.9995, 0.0544], ["Si", 0.6648, 0.1649, 0.0545], ["Si", 0.833, 0.5003, 0.0548], ["Si", 0.0003, 0.8327, 0.0542], ["Si", 0.0, 0.3327, 0.0551], ["C", 0.1667, 0.5, 0.0682], ["C", 0.3333, 0.8333, 0.0682], ["C", 0.1667, 1.0, 0.0682], ["C", 0.3333, 0.3333, 0.0682], ["C", 0.5, 0.6667, 0.0682], ["C", 0.5, 0.1667, 0.0682], ["C", 0.6667, 0.5, 0.0682], ["C", 0.8333, 0.8333, 0.0682], ["C", 0.6667, 1.0, 0.0682], ["C", 0.8333, 0.3333, 0.0682], ["C", 0.0, 0.6667, 0.0682], ["C", 0.0, 0.1667, 0.0682], ["Si", 0.1667, 0.5, 0.1092], ["Si", 0.3333, 0.8333, 0.1092], ["Si", 0.1667, 1.0, 0.1092], ["Si", 0.3333, 0.3333, 0.1092], ["Si", 0.5, 0.6667, 0.1092], ["Si", 0.5, 0.1667, 0.1092], ["Si", 0.6667, 0.5, 0.1092], ["Si", 0.8333, 0.8333, 0.1092], ["Si", 0.6667, 1.0, 0.1092], ["Si", 0.8333, 0.3333, 0.1092], ["Si", 0.0, 0.6667, 0.1092], ["Si", 0.0, 0.1667, 0.1092], ["C", 0.1667, 0.6667, 0.1229], ["C", 0.3333, 0.0, 0.1229], ["C", 0.1667, 0.1667, 0.1229], ["C", 0.3333, 0.5, 0.1229], ["C", 0.5, 0.8333, 0.1229], ["C", 0.5, 0.3333, 0.1229], ["C", 0.6667, 0.6667, 0.1229], ["C", 0.8333, 0.0, 0.1229], ["C", 0.6667, 0.1667, 0.1229], ["C", 0.8333, 0.5, 0.1229], ["C", 0.0, 0.8333, 0.1229], ["C", 0.0, 0.3333, 0.1229], ["Si", 0.1667, 0.6667, 0.1639], ["Si", 0.3333, 0.0, 0.1639], ["Si", 0.1667, 0.1667, 0.1639], ["Si", 0.3333, 0.5, 0.1639], ["Si", 0.5, 0.8333, 0.1639], ["Si", 0.5, 0.3333, 0.1639], ["Si", 0.6667, 0.6667, 0.1639], ["Si", 0.8333, 0.0, 0.1639], ["Si", 0.6667, 0.1667, 0.1639], ["Si", 0.8333, 0.5, 0.1639], ["Si", 0.0, 0.8333, 0.1639], ["Si", 0.0, 0.3333, 0.1639], ["C", 1.0, 0.5, 0.1774], ["C", 0.1667, 0.8333, 0.1774], ["C", 0.0, 0.0, 0.1774], ["C", 0.1667, 0.3333, 0.1774], ["C", 0.3333, 0.6667, 0.1774], ["C", 0.3333, 0.1667, 0.1774], ["C", 0.5, 0.5, 0.1774], ["C", 0.6667, 0.8333, 0.1774], ["C", 0.5, 1.0, 0.1774], ["C", 0.6667, 0.3333, 0.1774], ["C", 0.8333, 0.6667, 0.1774], ["C", 0.8333, 0.1667, 0.1774], ["Si", 1.0, 0.5, 0.2185], ["Si", 0.1667, 0.8333, 0.2185], ["Si", 0.0, 0.0, 0.2185], ["Si", 0.1667, 0.3333, 0.2185], ["Si", 0.3333, 0.6667, 0.2185], ["Si", 0.3333, 0.1667, 0.2185], ["Si", 0.5, 0.5, 0.2185], ["Si", 0.6667, 0.8333, 0.2185], ["Si", 0.5, 1.0, 0.2185], ["Si", 0.6667, 0.3333, 0.2185], ["Si", 0.8333, 0.6667, 0.2185], ["Si", 0.8333, 0.1667, 0.2185], ["C", 0.1667, 0.6667, 0.2322], ["C", 0.3333, 0.0, 0.2322], ["C", 0.1667, 0.1667, 0.2322], ["C", 0.3333, 0.5, 0.2322], ["C", 0.5, 0.8333, 0.2322], ["C", 0.5, 0.3333, 0.2322], ["C", 0.6667, 0.6667, 0.2322], ["C", 0.8333, 0.0, 0.2322], ["C", 0.6667, 0.1667, 0.2322], ["C", 0.8333, 0.5, 0.2322], ["C", 0.0, 0.8333, 0.2322], ["C", 0.0, 0.3333, 0.2322], ["H", 0.1667, 0.6667, 0.2554], ["H", 0.3333, 0.0, 0.2554], ["H", 0.1667, 0.1667, 0.2554], ["H", 0.3333, 0.5, 0.2554], ["H", 0.5, 0.8333, 0.2554], ["H", 0.5, 0.3333, 0.2554], ["H", 0.6667, 0.6667, 0.2554], ["H", 0.8333, 0.0, 0.2554], ["H", 0.6667, 0.1667, 0.2554], ["H", 0.8333, 0.5, 0.2554], ["H", 0.0, 0.8333, 0.2554], ["H", 0.0, 0.3333, 0.2554], ["Tm", 0.0318, 0.1057, 0.8831], ["Tm", 0.9881, 0.9344, 0.8153], ["O", 0.6587, 0.3297, 0.6333], ["O", 0.0693, 0.0081, 0.6964], ["Tm", 0.1778, 0.0191, 0.9394], ["O", 0.2334, 0.6584, 0.6738], ["O", 0.8153, 0.9733, 0.7871], ["O", 0.755, 0.4839, 0.786], ["Si", 0.8381, 0.3393, 0.9554], ["Tm", 0.0263, 0.879, 0.6604], ["Tm", 0.2014, 0.4268, 0.9274], ["O", 0.8209, 0.3831, 0.8677], ["O", 0.6101, 0.7363, 0.758], ["Si", 0.3297, 0.1846, 0.8179], ["Si", 0.3718, 0.364, 0.7124], ["O", 0.9945, 0.9821, 0.9643], ["O", 0.4679, 0.2681, 0.7944], ["O", 0.6803, 0.6907, 0.8937], ["Tm", 0.3105, 0.4952, 0.6602], ["O", 0.9557, 0.4166, 0.6974], ["O", 0.0027, 0.6688, 0.6744], ["O", 0.6767, 0.8559, 0.9626], ["O", 0.2118, 0.5066, 0.8323], ["O", 0.8494, 0.028, 0.9101], ["Si", 0.8553, 0.1196, 0.809], ["O", 0.0847, 0.9536, 0.8574], ["O", 0.9276, 0.0771, 0.8364], ["O", 0.4203, 0.5143, 0.9158], ["O", 0.2269, 0.2099, 0.914], ["O", 0.4941, 0.981, 0.9609], ["O", 0.6875, 0.3344, 0.9647], ["O", 0.899, 0.8266, 0.7605], ["Si", 0.5102, 0.6521, 0.8948], ["O", 0.3348, 0.1916, 0.7163], ["O", 0.7869, 0.9487, 0.7273], ["O", 0.8163, 0.0343, 0.6743], ["O", 0.4895, 0.0011, 0.6298], ["O", 0.5114, 0.4928, 0.9658], ["O", 0.9841, 0.4778, 0.9663], ["Si", 0.9116, 0.538, 0.6994], ["O", 0.9329, 0.6358, 0.7277], ["Tm", 0.7892, 0.2717, 0.6675], ["Si", 0.904, 0.5997, 0.803], ["Si", 0.5976, 0.4293, 0.8021], ["O", 0.5648, 0.8, 0.6883], ["O", 0.3088, 0.1455, 0.6307], ["O", 0.6222, 0.1436, 0.8923], ["Tm", 0.7634, 0.5793, 0.8672], ["O", 0.5394, 0.539, 0.7951], ["O", 0.3054, 0.3098, 0.8356], ["O", 0.0329, 0.7044, 0.7793], ["Tm", 0.4631, 0.3497, 0.9331], ["O", 0.7109, 0.1197, 0.8176], ["O", 0.6851, 0.8664, 0.6284], ["Si", 0.0911, 0.855, 0.8839], ["O", 0.2463, 0.392, 0.7022], ["O", 0.4353, 0.573, 0.8634], ["O", 0.5881, 0.1158, 0.6814], ["Si", 0.2834, 0.4318, 0.852], ["O", 0.9998, 0.8933, 0.9075], ["Si", 0.8253, 0.0126, 0.64], ["Tm", 0.3011, 0.779, 0.9318], ["O", 0.386, 0.1086, 0.8403], ["O", 0.2388, 0.9055, 0.902], ["O", 0.9987, 0.6839, 0.8754], ["O", 0.8539, 0.3349, 0.9208], ["O", 0.4684, 0.4612, 0.7397], ["O", 0.8432, 0.6871, 0.6301], ["Tm", 0.8151, 0.8125, 0.9359], ["O", 0.8335, 0.6689, 0.9638], ["O", 0.5035, 0.7945, 0.9064], ["O", 0.1799, 0.8376, 0.9634], ["O", 0.355, 0.1759, 0.965], ["O", 0.5002, 0.5178, 0.6306], ["Tm", 0.1227, 0.4775, 0.7909], ["O", 0.7482, 0.4531, 0.6862], ["O", 0.8232, 0.1838, 0.9652], ["O", 0.9704, 0.0058, 0.6295], ["Si", 0.7356, 0.8833, 0.6949], ["O", 0.2837, 0.9719, 0.6839], ["Tm", 0.6751, 0.5735, 0.6615], ["O", 0.9761, 0.2602, 0.7923], ["Si", 0.1153, 0.6524, 0.6517], ["O", 0.0156, 0.5109, 0.6311], ["O", 0.1619, 0.9053, 0.7376], ["O", 0.308, 0.6351, 0.9629], ["Si", 0.4767, 0.5729, 0.7654], ["O", 0.1492, 0.3549, 0.8765], ["Si", 0.7314, 0.3139, 0.8976], ["Tm", 0.6618, 0.0051, 0.9285], ["O", 0.8341, 0.1612, 0.628], ["O", 0.1875, 0.0808, 0.7998], ["Si", 0.2115, 0.0208, 0.7104], ["O", 0.6512, 0.4062, 0.9033], ["O", 0.8017, 0.7846, 0.6823], ["O", 0.1738, 0.5912, 0.9059], ["O", 0.4714, 0.4057, 0.6822], ["Si", 0.0098, 0.7726, 0.7494], ["Tm", 0.4368, 0.8809, 0.6687], ["Tm", 0.4539, 0.1957, 0.6656], ["O", 0.1692, 0.3449, 0.6305], ["Si", 0.7716, 0.8714, 0.7582], ["O", 0.1571, 0.8012, 0.6313], ["Tm", 0.6047, 0.191, 0.8442], ["Tm", 0.0611, 0.5168, 0.8659], ["O", 0.3245, 0.562, 0.7703], ["O", 0.9848, 0.528, 0.8194], ["O", 0.8644, 0.6977, 0.8239], ["O", 0.1533, 0.316, 0.9657], ["O", 0.6299, 0.4163, 0.8362], ["O", 0.3513, 0.6796, 0.6289]]}, "definitions": "The barrier for holes is the channel's valence edge less the insulator's, and that for electrons is the insulator's conduction edge less the channel's. By our own rule, the glass's valence edge passes over one filled level for every 20 anions, which in oxides usually puts it 0.2 to 0.7 eV under the highest, and with nitrogen can put it further. Its conduction edge passes over up to as many empty levels that are spread over fewer than ten atoms.", "run_times": ["r²SCAN and HSE06 on the channel's crystal in our DFT code (8 atoms): 8 s on 16 vCPUs (Intel Xeon).", "melt, quench and vibrations of the glass with PET-MAD, 6 runs (110 atoms): 1,064 to 2,421 s each on 4 vCPUs (AMD EPYC, Intel Xeon).", "r²SCAN relaxation of the glass in our DFT code, 6 runs (110 atoms): 230 to 1,278 s each on 16 vCPUs (AMD EPYC, Intel Xeon).", "levels of the glass in our DFT code, once with HSE06 and twice with dielectric-dependent PBE0, 6 runs (110 atoms): 222 to 451 s each on 16 vCPUs (AMD EPYC, Intel Xeon).", "melt and quench of the insulator on the channel with PET-MAD, 10 runs (279 atoms): 735 to 2,079 s each on 16 vCPUs (AMD EPYC, Intel Xeon).", "r²SCAN relaxation of the stack in our DFT code, 10 runs (375 atoms): 223 to 399 s each on 16 vCPUs (AMD EPYC, Intel Xeon)."]}